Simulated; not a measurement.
{"material": "amorphous InGaZnO₄", "defect": "interstitial Cu", "method": "These results are calculated by density functional theory, in the hybrid HSE06 unless a key names another functional. The film is modelled by 6 periodic cells, with no surface, which were chosen from 8 for a low energy and a wide gap. First the learned potential PET-MAD-S 1.6 quenched them from the melt at about 60 K/ps, with springs to keep hot anions from pairing. r²SCAN then aged each by keeping whichever of over 100 local disturbances lowered it, and r²SCAN+rVV10 relaxed it to zero stress. Plain r²SCAN then relaxed its atoms once more. Each site is a random hollow of a cell. The film only relaxes about the defect, and isn't melted or annealed with it, so an impurity that was there during growth may be bonded otherwise. The search can move the defect by a bond or more, and to another place at each charge. Our plane-wave PAW DFT code relaxed each charge at fixed volume and spin, first in r²SCAN (500 eV) from distorted starts and from the neighbouring charges' structures, and then in HSE06 (450 eV) from the best of those, at the k-point (¼, ¼, ¼), with Γ too for the band edges. Spin–orbit coupling and zero-point motion are left out. Charged cells have Kumagai and Oba's correction, and vertical levels that of Gake et al., both in our own code, with the film's dielectric constants from perturbation theory in r²SCAN, at Γ in one to three of its cells.", "known_error": "In our tests, mostly on vacancies, H and main-group guests in oxides and nitrides, a site's thermodynamic level in HSE06 moved by 0.05 eV in VASP at the same structures (root mean square), by 0.2 in a cell four times as large, and by 0.2 with 60% more starts, which moved a mean of six sites by 0.1. Most hardly moved, and a few by 1 eV or more. Those starts moved HSE06's vertical levels by 0.4 eV, and formation energies in both HSE06 and r²SCAN by 0.2, apart from two sites in Si₃N₄. Where we compared them, HSE06's gaps of such cells lay from about 1.5 eV under measured ones (SiO₂ and AlN) to about 1 over (Nb₂O₅), so whether a level near an edge is in a real film's gap isn't settled.", "check_against_measurements": "In HSE06, eleven vertical levels in amorphous oxides were 0.9 eV from measured absorption, photoemission and detrapping energies (root mean square), which misses our bar of 0.6, though an absorption also has the attraction that these leave out. The error in a change was 1.2 eV, against 2.1 for predicting none. HSE06's thermodynamic levels in two silicate glasses failed against redox potentials in melts: under 80% of pairs were in order, and changes were worse than predicting none. A melt compensates each charge and these cells don't, and the errors follow the defect's charge, by about 1 eV for each unit.", "definitions": "A level is the Fermi level at which two relaxed charges are equal in energy, whatever barrier lies between them. A vertical level keeps the atoms of its first charge, and has no attraction between electron and hole. Each method's edges are its own highest filled and lowest empty levels of the same cell with nothing added. They can be tail states, and they and the film's own traps can lie on the miscoordinated atoms that a fast quench leaves. U is the level at which a charge gains an electron less that at which it loses one. It is given only at sites where every carrier is on or beside the defect, and the spin on the Cu changes in both steps with no bond between anions made or broken, so its mean needn't be the difference of the mean levels. A carrier counts as spread if under about half of it lies in a sphere of 15 atoms' volume. So small a cell can't hold a shallow, hydrogen-like state. A state with no unpaired electron is spin-restricted. Each method has its own state of each charge, which is the lowest that it found, except that one with a spread carrier has to be 0.7 eV lower to count, and one with a carrier trapped elsewhere 0.5 eV. Charges that weren't tried can be lower, as the film itself can trap further carriers. A bond is any contact within 0.45 Å of the covalent radii's sum that no third atom bridges at over 80°. Formation energies have the Fermi level at the method's own valence edge, and exchange atoms with fcc Cu. They leave out what the glass itself gained, where undoing the defect shows a gain. If the Cu held all the change, its formal valence would be the charge. An atom's spin or share is that in its Voronoi cell.", "charges_tried": ["+3", "+2", "+1", "0", "−1"], "site": "6 of 6", "place_angstrom": [9.61, 0.97, 8.09], "the_host_cells_atoms_by_number_of_bonds_in_r2scan": {"Ga": {"4": 10, "5": 4, "6": 1}, "In": {"5": 8, "6": 7}, "O": {"3": 29, "4": 31}, "Zn": {"3": 1, "4": 10, "5": 4}}, "structure_before_relaxing_made_from_the_r2scan_host": {"lattice_angstrom": [[10.852, 0.009, 0.116], [0.005, 11.096, 0.023], [0.115, 0.02, 10.898]], "positions_angstrom": {"Ga1": [1.98, 8.16, 0.97], "Ga2": [5.51, 4.21, 3.62], "Ga3": [10.78, 1.68, 2.45], "Ga4": [3.16, 4.22, 8.77], "Ga5": [2.85, 0.72, 4.8], "Ga6": [7.01, 8.14, 6.9], "Ga7": [9.15, 3.21, 10.74], "Ga8": [-0.01, 5.17, 2.72], "Ga9": [3.76, 7.09, 9.47], "Ga10": [5.55, 5.18, 7.57], "Ga11": [4.86, 7.73, 2.02], "Ga12": [4.9, 6.99, 5.09], "Ga13": [1.64, 10.48, 9.37], "Ga14": [3.97, 1.52, 7.95], "Ga15": [0.06, 2.41, 5.04], "In16": [0.74, 5.44, 10.12], "In17": [9.33, 0.13, 10.84], "In18": [3.83, 9.48, 6.91], "In19": [6.89, 8.58, 10.39], "In20": [1.81, 6.89, 6.87], "In21": [9.7, 8.4, 8.48], "In22": [9.42, 7.43, 0.89], "In23": [0.25, 2.29, 8.01], "In24": [10.63, 9.72, 3.07], "In25": [7.03, 9.74, 2.78], "In26": [8.84, 0.07, 5.67], "In27": [7.78, 1.88, 2.81], "In28": [2.65, 11.22, 1.82], "In29": [6.36, 1.34, 10.68], "In30": [6.59, 5.05, 0.94], "O31": [7.24, 0.03, 4.24], "O32": [2.4, 2.44, 8.46], "O33": [6.36, 2.83, 1.26], "O34": [9.89, 6.07, 4.13], "O35": [5.69, 9.21, 1.35], "O36": [6.45, 10.56, 9.72], "O37": [4.61, 5.48, 9.2], "O38": [4.25, 0.77, 0.54], "O39": [7.52, 0.29, 1.38], "O40": [4.84, 8.38, 10.06], "O41": [3.23, 7.75, 5.34], "O42": [2.32, 6.85, 10.66], "O43": [8.4, 1.73, 9.76], "O44": [2.53, 4.11, 10.57], "O45": [-0.14, 0.96, 6.41], "O46": [4.26, 1.05, 6.19], "O47": [8.71, 8.5, 2.8], "O48": [10.74, 3.49, 9.83], "O49": [7.59, 7.55, 8.59], "O50": [2.96, 8.03, 8.11], "O51": [9.97, 6.67, 9.68], "O52": [7.92, 4.44, 10.33], "O53": [2.38, 10.36, 5.8], "O54": [7.41, 1.24, 6.77], "O55": [4.79, 6.08, 1.21], "O56": [9.07, 9.21, 10.45], "O57": [1.63, 5.49, 5.31], "O58": [1.62, 2.02, 1.53], "O59": [10.26, 9.62, 5.09], "O60": [10.41, 0.04, 1.59], "O61": [4.02, 0.57, 3.37], "O62": [1.85, 5.41, 2.53], "O63": [0.33, 8.14, 1.71], "O64": [2.05, 2.44, 4.96], "O65": [2.31, 9.88, 11.06], "O66": [9.35, 2.55, 1.52], "O67": [4.03, 3.65, 2.54], "O68": [5.84, 9.59, 6.77], "O69": [3.09, 8.12, 2.42], "O70": [3.36, 10.88, 8.65], "O71": [6.24, 2.58, 4.07], "O72": [5.53, 6.85, 6.8], "O73": [7.85, 7.39, 5.49], "O74": [10.42, 3.55, 6.54], "O75": [10.58, 7.14, 6.85], "O76": [5.79, 7.75, 3.66], "O77": [4.19, 3.95, 7.16], "O78": [1.3, 11.23, 3.43], "O79": [8.48, 9.68, 7.24], "O80": [10.24, 5.44, 1.14], "O81": [9.61, 1.44, 4.08], "O82": [7.25, 4.56, 7.67], "O83": [7.41, 6.98, 0.69], "O84": [0.5, 0.83, 9.68], "O85": [4.46, 5.23, 4.71], "O86": [0.61, 9.52, 8.22], "O87": [7.01, 5.08, 3.0], "O88": [1.76, 5.32, 8.25], "O89": [5.48, 2.07, 8.86], "O90": [0.21, 3.41, 3.37], "Zn91": [6.93, 10.81, 7.91], "Zn92": [4.45, 10.25, 10.31], "Zn93": [3.23, 5.01, 1.14], "Zn94": [7.74, 6.73, 3.68], "Zn95": [10.51, 5.32, 5.87], "Zn96": [1.59, 2.38, 10.54], "Zn97": [7.19, 2.69, 8.01], "Zn98": [9.67, 7.8, 5.23], "Zn99": [2.2, 3.36, 3.05], "Zn100": [2.99, 4.13, 5.66], "Zn101": [5.96, 1.13, 5.34], "Zn102": [0.63, 10.22, 6.4], "Zn103": [4.82, 1.91, 2.2], "Zn104": [8.26, 5.74, 8.96], "Zn105": [2.43, 6.71, 3.83], "Cu106": [9.61, 0.97, 8.09]}}, "gap_in_hse06_ev": 2.77, "gap_in_r2scan_ev": 1.54, "levels": [{"charges": "+3/+2", "above_valence_edge_in_hse06_ev": 0.19, "below_conduction_edge_in_hse06_ev": 2.58, "above_valence_edge_in_r2scan_ev": 0.01}, {"charges": "+2/+1", "above_valence_edge_in_hse06_ev": 2.14, "below_conduction_edge_in_hse06_ev": 0.63, "above_valence_edge_in_r2scan_ev": 1.12}, {"charges": "+1/0", "above_valence_edge_in_hse06_ev": null, "below_conduction_edge_in_hse06_ev": null, "notes_on_hse06": ["Here there is no value, as a carrier is spread over the cell at charge 0."]}, {"charges": "0/−1", "above_valence_edge_in_hse06_ev": null, "below_conduction_edge_in_hse06_ev": null, "notes_on_hse06": ["Here there is no value, as a carrier is spread over the cell at charge 0 and −1."]}], "vertical_levels": [{"from_charge": "+3", "to_charge": "+2", "above_valence_edge_in_hse06_ev": 1.94, "below_conduction_edge_in_hse06_ev": 0.82}, {"from_charge": "+2", "to_charge": "+1", "above_valence_edge_in_hse06_ev": 3.12, "below_conduction_edge_in_hse06_ev": -0.36, "notes_on_hse06": ["Here it lies within the conduction band."]}, {"from_charge": "+1", "to_charge": "+2", "above_valence_edge_in_hse06_ev": 0.98, "below_conduction_edge_in_hse06_ev": 1.78}], "u_by_charge_in_hse06_ev": {"+2": 1.94}, "states_in_hse06": [{"charge": "+3", "unpaired_electrons": 0, "carriers": "on or beside the defect", "lowest_of_the_charges_tried_at_fermi_levels": "below 0.19 eV", "formation_energy_in_r2scan_ev": -2.27, "correction_included_in_hse06_ev": 1.28, "bonds_of_the_added_Cu": "O at 1.82, O at 1.83, O at 1.85, O at 1.87 Å", "other_minima": [{"uncorrected_energy_over_this_in_hse06_ev": 0.1, "unpaired_electrons": 2}], "unpaired_electrons_tried_in_either_method": [0, 2], "starts": {"HSE06": 2, "r²SCAN": 20}, "largest_force_ev_per_angstrom": 0.015, "relaxed_positions_of_atoms_that_moved_over_0.15_angstrom": {"Ga1": [1.82, 8.48, 0.76], "Ga2": [5.65, 4.25, 3.61], "Ga3": [10.82, 1.82, 2.27], "Ga4": [3.71, 4.48, 9.09], "Ga5": [2.56, 0.62, 4.71], "Ga6": [7.03, 8.45, 6.82], "Ga7": [9.38, 3.16, 10.62], "Ga8": [-0.11, 5.08, 2.87], "Ga9": [3.65, 7.34, 9.38], "Ga10": [6.06, 5.89, 7.78], "Ga12": [4.74, 6.94, 5.03], "Ga13": [1.58, 10.78, 9.1], "Ga14": [4.21, 1.51, 7.99], "Ga15": [-0.18, 2.3, 5.06], "In16": [0.91, 5.51, 10.24], "In17": [8.93, -0.19, 11.05], "In18": [3.96, 9.4, 7.13], "In19": [6.84, 8.46, 10.24], "In20": [1.85, 6.49, 6.66], "In21": [9.84, 8.32, 8.46], "In23": [1.35, 3.35, 7.38], "In24": [10.48, 9.82, 3.05], "In25": [6.91, 9.63, 2.87], "In26": [8.73, -0.08, 5.67], "In27": [7.85, 2.02, 2.81], "In29": [6.28, 1.29, 10.85], "In30": [6.5, 4.97, 0.78], "O31": [7.06, -0.21, 4.45], "O32": [2.97, 2.72, 8.63], "O33": [6.08, 2.9, 1.21], "O34": [9.68, 5.87, 4.29], "O35": [5.87, 8.97, 1.23], "O36": [7.0, 10.59, 9.99], "O37": [4.87, 5.97, 9.39], "O39": [7.34, 0.37, 1.62], "O40": [4.81, 8.73, 9.61], "O41": [2.94, 7.36, 5.04], "O42": [2.26, 7.12, 10.58], "O43": [9.05, 1.49, 9.81], "O44": [2.77, 4.3, 10.75], "O45": [-0.37, 0.78, 6.42], "O46": [4.39, 1.77, 6.19], "O48": [10.94, 3.68, 9.83], "O49": [7.32, 7.4, 8.44], "O50": [2.82, 7.89, 7.85], "O51": [10.13, 6.65, 9.68], "O52": [7.83, 4.04, 10.09], "O53": [2.58, 10.32, 5.88], "O54": [8.18, 1.42, 7.34], "O55": [4.74, 5.99, 1.42], "O56": [9.15, 8.98, 10.46], "O57": [2.45, 4.56, 5.93], "O58": [1.54, 1.89, 1.19], "O60": [10.25, 0.12, 1.57], "O61": [3.98, 0.64, 3.5], "O62": [1.73, 5.53, 2.92], "O63": [0.46, 8.18, 1.93], "O64": [1.7, 2.12, 5.32], "O65": [2.12, 10.16, 10.84], "O66": [9.32, 2.73, 1.52], "O67": [3.9, 3.72, 3.03], "O68": [5.9, 10.0, 6.92], "O69": [3.13, 8.55, 2.09], "O72": [5.37, 7.33, 6.73], "O73": [7.84, 7.56, 5.44], "O75": [10.62, 6.9, 6.84], "O76": [5.62, 7.82, 3.66], "O77": [5.16, 4.18, 7.79], "O80": [10.35, 5.54, 1.26], "O81": [9.46, 1.36, 4.07], "O82": [7.75, 4.95, 7.48], "O83": [7.52, 6.66, 0.2], "O84": [0.71, 1.28, 8.76], "O85": [5.23, 5.17, 5.1], "O87": [7.09, 5.06, 2.82], "O88": [2.05, 5.23, 8.39], "O89": [5.85, 1.69, 8.82], "Zn91": [7.01, 11.1, 8.13], "Zn92": [4.25, 10.33, 10.35], "Zn93": [3.14, 4.89, 1.59], "Zn94": [7.7, 6.59, 3.79], "Zn95": [9.38, 5.23, 6.31], "Zn96": [1.68, 2.59, 10.32], "Zn97": [7.12, 3.14, 8.1], "Zn99": [2.2, 3.86, 4.12], "Zn100": [4.27, 3.78, 6.11], "Zn101": [5.55, 0.9, 4.92], "Zn102": [0.73, 10.15, 6.31], "Zn103": [4.66, 2.07, 2.33], "Zn104": [8.44, 5.77, 9.29], "Zn105": [2.09, 7.37, 3.32], "Cu106": [9.83, 1.26, 8.16]}}, {"charge": "+2", "unpaired_electrons": 1, "carriers": "on or beside the defect", "lowest_of_the_charges_tried_at_fermi_levels": "above 0.19 eV and below 2.14 eV", "formation_energy_in_r2scan_ev": -2.26, "correction_included_in_hse06_ev": 0.81, "bonds_of_the_added_Cu": "O at 1.90, O at 1.95, O at 1.98, O at 2.02 Å", "atoms_with_most_spin": [{"atom": "Cu106", "spin": 0.79}], "unpaired_electrons_tried_in_either_method": [1], "starts": {"HSE06": 1, "r²SCAN": 16}, "largest_force_ev_per_angstrom": 0.033, "relaxed_positions_of_atoms_that_moved_over_0.15_angstrom": {"Ga3": [10.59, 1.83, 2.44], "Ga5": [3.12, 0.82, 5.02], "In18": [3.95, 9.48, 7.26], "In24": [10.43, 9.62, 2.91], "O40": [4.88, 8.46, 9.72], "O41": [3.15, 7.64, 5.21], "O46": [4.39, 1.17, 6.31], "O53": [2.61, 10.27, 5.78], "O57": [1.62, 5.32, 5.38], "O58": [1.51, 1.96, 1.66], "O60": [10.32, 0.15, 1.65], "O63": [0.23, 8.08, 1.56], "O66": [9.19, 2.69, 1.59], "O78": [1.53, 10.25, 3.15], "Zn92": [4.52, 10.21, 10.47], "Zn100": [2.94, 3.98, 5.79], "Zn101": [6.09, 1.19, 5.42], "Zn102": [2.7, 9.14, 4.09], "Zn105": [2.6, 6.21, 3.89], "Cu106": [11.52, -0.86, 6.45]}}, {"charge": "+1", "unpaired_electrons": 0, "carriers": "on or beside the defect", "lowest_of_the_charges_tried_at_fermi_levels": "above 2.14 eV", "formation_energy_in_r2scan_ev": -1.14, "correction_included_in_hse06_ev": 0.26, "bonds_of_the_added_Cu": "O at 1.99, O at 2.05, O at 2.09, O at 2.24 Å", "other_minima": [{"uncorrected_energy_over_this_in_hse06_ev": 0.15, "unpaired_electrons": 0}], "unpaired_electrons_tried_in_either_method": [0, 2], "starts": {"HSE06": 2, "r²SCAN": 15}, "largest_force_ev_per_angstrom": 0.028, "relaxed_positions_of_atoms_that_moved_over_0.15_angstrom": {"Ga3": [10.61, 1.83, 2.43], "Ga5": [3.18, 0.92, 5.01], "In18": [3.92, 9.52, 7.16], "In22": [9.35, 7.35, 0.78], "In24": [10.43, 9.61, 2.9], "In26": [9.02, 0.02, 5.7], "O40": [4.87, 8.42, 9.86], "O46": [4.46, 1.23, 6.31], "O47": [8.59, 8.46, 2.68], "O53": [2.7, 10.38, 5.7], "O54": [7.59, 1.25, 6.82], "O58": [1.52, 1.98, 1.63], "O63": [0.23, 8.07, 1.54], "O66": [9.2, 2.68, 1.58], "O69": [3.11, 7.97, 2.42], "O78": [1.54, 10.22, 3.07], "O86": [0.7, 9.39, 8.28], "Zn101": [6.18, 1.2, 5.44], "Zn102": [2.69, 9.19, 4.1], "Zn105": [2.58, 6.31, 3.87], "Cu106": [11.66, -1.11, 6.47]}}, {"charge": "0", "unpaired_electrons": 1, "carriers": "some spread over the cell", "bonds_of_the_added_Cu": "O at 2.00, O at 2.05, O at 2.09, O at 2.23 Å", "atoms_with_most_spin": [{"atom": "In17", "spin": 0.03, "from_the_added_atom_angstrom": 5.1, "bonds": "O at 2.04, O at 2.06, O at 2.12, O at 2.25, O at 2.41 Å"}], "other_minima": [{"uncorrected_energy_over_this_in_hse06_ev": 0.16, "unpaired_electrons": 1}], "unpaired_electrons_tried_in_either_method": [1], "starts": {"HSE06": 3, "r²SCAN": 20}, "largest_force_ev_per_angstrom": 0.016, "relaxed_positions_of_atoms_that_moved_over_0.15_angstrom": {"Ga3": [10.6, 1.83, 2.43], "Ga5": [3.18, 0.93, 5.01], "In18": [3.92, 9.52, 7.16], "In22": [9.34, 7.35, 0.78], "In24": [10.42, 9.61, 2.9], "In26": [9.01, 0.02, 5.7], "O40": [4.87, 8.42, 9.86], "O46": [4.46, 1.23, 6.31], "O47": [8.58, 8.46, 2.67], "O50": [3.04, 7.92, 8.02], "O53": [2.7, 10.39, 5.7], "O54": [7.59, 1.24, 6.83], "O58": [1.51, 1.99, 1.63], "O63": [0.23, 8.07, 1.54], "O66": [9.2, 2.68, 1.58], "O69": [3.1, 7.96, 2.44], "O78": [1.54, 10.22, 3.06], "O85": [4.37, 5.33, 4.61], "O86": [0.7, 9.38, 8.27], "Zn101": [6.18, 1.22, 5.45], "Zn102": [2.68, 9.2, 4.11], "Zn105": [2.57, 6.32, 3.87], "Cu106": [11.65, -1.11, 6.46]}}, {"charge": "−1", "unpaired_electrons": 0, "carriers": "some spread over the cell", "bonds_of_the_added_Cu": "O at 2.01, O at 2.05, O at 2.08, O at 2.21 Å", "unpaired_electrons_tried_in_either_method": [0], "starts": {"HSE06": 3, "r²SCAN": 19}, "largest_force_ev_per_angstrom": 0.008, "relaxed_positions_of_atoms_that_moved_over_0.15_angstrom": {"Ga3": [10.6, 1.84, 2.43], "Ga5": [3.18, 0.94, 5.02], "In18": [3.91, 9.5, 7.16], "In20": [1.67, 6.95, 6.9], "In22": [9.34, 7.34, 0.78], "In24": [10.41, 9.61, 2.9], "In26": [9.0, 0.01, 5.7], "O40": [4.88, 8.41, 9.85], "O46": [4.46, 1.24, 6.32], "O47": [8.57, 8.46, 2.67], "O50": [3.04, 7.9, 8.03], "O53": [2.7, 10.4, 5.71], "O54": [7.59, 1.24, 6.83], "O58": [1.51, 1.99, 1.63], "O63": [0.22, 8.06, 1.56], "O66": [9.19, 2.69, 1.58], "O69": [3.09, 7.95, 2.46], "O75": [10.46, 7.04, 6.89], "O78": [1.53, 10.21, 3.06], "O85": [4.36, 5.34, 4.6], "O86": [0.72, 9.35, 8.27], "Zn101": [6.18, 1.23, 5.46], "Zn102": [2.67, 9.2, 4.13], "Zn105": [2.56, 6.34, 3.87], "Cu106": [11.65, -1.1, 6.46]}}]}